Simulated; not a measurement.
{"material": "amorphous La₅₀Nb₃₇Ta₁₃ oxide", "nominal_atomic_percent": {"La": 16.67, "Nb": 12.33, "O": 66.67, "Ta": 4.33}, "how_its_cells_were_made": "The learned potential PET-MAD-S 1.6 cooled 6 melts of about 101 atoms (starting temperature 3400 to 4200 K) at 75 to 93 K/ps, with its pressure corrected to DFT's, to 45% of their starting temperature, and then to 300 K in a few ps. VASP, in r²SCAN+rVV10 without spin, then relaxed each glass's atoms and volume at 0 K. Springs kept the hot anions from pairing. So fast a quench leaves more disorder than a real glass has, and the composition may really crystallise or unmix.", "cells": 6, "density": {"method": "The volume that VASP's r²SCAN+rVV10 gave after the learned potential's quench.", "known_error": "It was 4% from the measured density (root mean square) in 45 oxide glasses and dense films.", "g_per_cm3": 6.02}, "thermal_conductivity": {"method": "Calculated by the harmonic theory of Allen and Feldman, in r²SCAN+rVV10 without spin, by our plane-wave PAW DFT code. That relaxed each cell's atoms again at its volume, to 0.003 eV/Å, and found its force constants by perturbation theory, at 500 eV and Γ. They were interpolated to 4×4×4 wavevectors, with the long-ranged forces of the Born charges. A mode's diffusivity sums its couplings to the others by the heat flux, and we gave that sum's delta function a Gaussian's standard deviation of 0.92 to 1 meV, which is four spacings of the lower half of the modes. The modes have Bose–Einstein statistics, and the structure is frozen at every temperature. Anharmonicity, the long free paths of sound waves, any electrons' heat and a film's interfaces are left out.", "known_error": "It usually reads low, and it failed its check on films. For about 55 bulk oxide glasses at room temperature, it gave a median 0.8 of the measured value, and 0.65 to 1.1 for eight in ten. About a quarter of those were measured as diffusivities, which we multiplied by our own heat capacities. For 19 oxide and nitride films the median was 0.8 too, but that range was 0.5 to 1.6, and it predicted the changes between one laboratory's films no better than assuming none. In–Zn and In–Ga–Zn oxides read 0.45 to 0.75, and no oxide of Hf or Zr could be checked. Other temperatures are nearly unchecked, and the cold values can be much lower still, as Si₃N₄'s was at 100 K.", "numerical_tests": "In tests on three to fourteen oxide cells each, other k-points, a higher cutoff or HSE06 moved the value at 300 K by under 2%. Twice the atoms moved Al₂O₃'s by 2%, and SiO₂'s by −1 ± 8%. VASP's force constants, with our own sum, agreed within 3% in two cells.", "cautions": ["Some of these results are doubtful; see the notes after them."], "at_300_k_w_per_m_k": 0.703, "its_standard_error_over_the_cells": 0.01, "by_cell_at_300_k_w_per_m_k": {"1": 0.751, "2": 0.714, "3": 0.683, "4": 0.649, "5": 0.715, "6": 0.704}, "thermal_diffusivity_at_300_k_mm2_per_s": 0.319, "by_temperature_w_per_m_k": {"100 K": 0.385, "150 K": 0.508, "200 K": 0.596, "250 K": 0.658, "300 K": 0.703, "400 K": 0.759, "500 K": 0.79, "600 K": 0.809}, "notes_on_the_results": {"cautions": ["In cells 5 and 6, some interpolated modes away from Γ are imaginary, and are left out."]}}, "minimum_thermal_conductivity": {"method": "Cahill and Pohl's formula, for comparison, with the speeds of sound from Voigt's averages of VASP's r²SCAN+rVV10 elastic constants. For those a learned potential proposed how the ions follow a strain.", "known_error": "For about 75 oxides and nitrides, the value at 300 K was a median 1.0 times the measured one, and 0.7 to 1.6 for eight in ten. Such cells' Young's moduli average about a fifth under the measured ones, so the speeds are probably a tenth low.", "longitudinal_and_transverse_speeds_km_per_s": [4.37, 2.19], "at_300_k_w_per_m_k": 0.75, "at_high_temperature_w_per_m_k": 0.81}, "thermodynamics": {"method": "Our harmonic sums over the same r²SCAN+rVV10 modes of our DFT code, at constant volume.", "known_error": "They weren't checked against measurements. They leave out anharmonicity, expansion, the glass transition and the configurational entropy.", "heat_capacity_j_per_g_k": {"100 K": 0.172, "150 K": 0.245, "200 K": 0.299, "250 K": 0.338, "300 K": 0.367, "400 K": 0.403, "500 K": 0.424, "600 K": 0.436}, "vibrational_entropy_at_300_k_j_per_k_and_mole_of_atoms": 22.6, "zero_point_energy_mev_per_atom": 62.9}, "vibrations": {"method": "Our sums over the same harmonic r²SCAN+rVV10 modes and Allen–Feldman diffusivities of our DFT code, with the cells pooled. A participation ratio is 1 where all atoms share a mode's energy equally.", "known_error": "They weren't checked against measurements. In four cells of various glasses, VASP's wavenumbers agreed within about 5 cm⁻¹ (root mean square). So small a cell describes the lowest band poorly, and overstates a localised mode's participation ratio.", "columns": ["per cent of the modes", "their mean diffusivity in mm²/s", "per cent of the conductivity at 300 K", "their mean participation ratio at Γ", "per cent of the infrared intensity at Γ, by the Born charges of every cell"], "by_wavenumber_per_cm": {"0 to 50": [3.0, 0.738, 8.9, 0.22, 0.3], "50 to 100": [9.9, 0.458, 18.0, 0.25, 1.5], "100 to 150": [10.9, 0.357, 15.2, 0.32, 4.0], "150 to 200": [10.1, 0.284, 10.9, 0.41, 5.8], "200 to 250": [9.2, 0.247, 8.3, 0.42, 6.0], "250 to 300": [8.0, 0.253, 7.1, 0.38, 8.9], "300 to 350": [7.7, 0.266, 6.7, 0.33, 10.2], "350 to 400": [7.6, 0.271, 6.4, 0.34, 9.7], "400 to 450": [5.8, 0.272, 4.5, 0.29, 6.3], "450 to 500": [4.5, 0.26, 3.1, 0.23, 5.8], "500 to 550": [3.7, 0.224, 2.0, 0.18, 7.6], "550 to 600": [3.6, 0.262, 2.1, 0.17, 8.3], "600 to 650": [3.6, 0.302, 2.2, 0.22, 9.0], "650 to 700": [3.2, 0.329, 1.9, 0.23, 7.0], "700 to 750": [2.6, 0.339, 1.4, 0.21, 5.2], "750 to 800": [2.3, 0.221, 0.7, 0.16, 1.7], "800 to 850": [2.8, 0.114, 0.4, 0.11, 1.7], "850 to 900": [1.2, 0.049, 0.1, 0.06, 0.9], "900 to 950": [0.2, 0.057, 0.0, 0.05, 0.0]}}, "dielectric_response": {"method": "Perturbation theory in r²SCAN+rVV10 by our DFT code, on a shifted 2×2×2 mesh, with the ions' part from the harmonic modes at Γ. One soft mode can dominate that part in a cell, so these are medians over every cell.", "known_error": "These weren't themselves checked against measurements. In 356 oxide cells both constants were a median 2% above those of a method in VASP, whose static constant erred by about 25% against measured oxides. That one was 1.6 to 1.8 times too high for five of nine films with much La or Zr, and only 0.4 to 0.6 of the four highest measured constants, those of Nb₂O₅, SrTa₂O₆, LaLuO₃ and a bismuth borate.", "electronic_dielectric_constant": 4.34, "static_dielectric_constant": 23.7, "mean_born_charges_e": {"La": 4.36, "Nb": 5.51, "O": -2.46, "Ta": 5.37}}, "run_times": ["r²SCAN+rVV10 relaxation, perturbation theory with a field and Allen–Feldman sums in our DFT code, 6 runs (96 to 102 atoms): 539 to 715 s each on 16 vCPUs (AMD EPYC)."]}